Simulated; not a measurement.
{"formula": "Mg2Zn3Ga4", "space_group": "Fmmm", "property": "optical response and colour of a metal", "method": {"name": "r²SCAN", "program": "dft", "known_error": "In our tests on 21 metals, its reflectance near 633 nm missed the measured one by 4 percentage points in the median, but by 19 to 28 in copper, TiN and AuAl₂, and in an earlier test by 38 in VN."}, "notes": ["The spectrum is that of independent particles, without local fields or spin–orbit coupling. The free electrons' damping isn't calculated, but taken as 0.1 eV. The transitions between bands are smeared by 0.1 eV, and their lifetimes, which would smooth peaks and dips, are left out.", "A reflectance is a flat surface's at normal incidence, and the colour is that of its mirror reflection in daylight. They and ε are means over polarisations. The film is free-standing and has that mean ε, and the sunlight is AM1.5G. The sphere is far smaller than the wavelength, and a value for a range is a mean over photon energy.", "The lowest plasmon is taken as the first energy at which ε₁ rises through zero with an ε₂ under 2, or under 5 if that zero is sharp. The strongest peak of energy loss can lie far higher. Over 8 eV ε₁ often grazes zero, so the plasmon can be many eV wide, and another zero could have counted. Its energy hasn't been tested against measurement."], "values": {"unscreened_plasma_energy_of_free_electrons_eV": 7.88, "least_unscreened_plasma_energy_over_polarisations_eV": 6.86, "polarisation_of_plasmon_and_onset": "along c", "lowest_plasmon_eV": 13.15, "interband_onset_eV": null, "reflectance_percent": {"450 nm": 86, "550 nm": 84, "633 nm": 86, "650 nm": 86}, "permittivity_at_633_nm": {"ε1": -42, "ε2": 26}, "interband_ε2": {"0.5 eV": 163, "0.75 eV": 115, "1 eV": 90, "1.25 eV": 70, "1.5 eV": 51, "2 eV": 24, "3 eV": 8.4, "5 eV": 1.6}, "plasmonic_quality_−ε1/ε2_at_633_nm": 1.6, "colour_CIELAB": {"L*": 94, "a*": 1, "b*": -1, "C*": 1}, "sunlight_absorbed_by_an_opaque_piece_percent": 14, "daylight_through_a_10_nm_film_percent": 10, "width_of_hyperbolic_range_eV": 0.0, "absorption_of_a_small_sphere_in_water_um2_per_um3": {"400 to 700 nm": 4.4, "700 to 1350 nm": 1.2}, "mean_interband_ε2_from_800_to_2500_nm": 93}, "structure": {"cell": {"a": 5.149, "b": 8.813, "c": 13.539}, "sites": [["Mg", "8i", 0, 0, 0.38], ["Zn", "4a", 0, 0, 0], ["Zn", "8e", 0.25, 0.25, 0], ["Ga", "16m", 0, 0.16, 0.1743]], "relaxed_in": "r²SCAN", "starting_structure": "a calculated one from the Alexandria database"}, "ground_state": {"method": "r²SCAN", "program": "dft", "energy_above_hull_meV_per_atom": 83, "magnetic_order": "none"}, "notes_on_the_results": {"notes": ["The free electrons' plasma energy is 7.88 eV (6.9 along a, 8.0 along b and 8.7 along c). The plasmon is given for light polarised along c, where the crystal conducts best. With the transitions between bands, the lowest plasmon lies at 13.15 eV, where that polarisation's ε₁ rises through zero and ε₂, with the free electrons' part, is 0.25.", "For light polarised along c, the ε₂ of the transitions between bands is already over 1 at 0.3 eV, the lowest energy that is looked at, so no onset is given. A clear window, in which it stays under 1 just above the plasmon, is looked for only where the plasmon lies under 5 eV.", "At 633 nm, depending on the polarisation, it reflects 82% along a, 85% along b and 90% along c, a contrast of 8 points.", "The absorption of a small sphere of it in water has no strong, clear peak between 0.5 and 5 eV, but rises to 49 μm² per μm³ by 5 eV. The sphere's plasmon needs ε₁ near −3.5 and a small ε₂."]}, "run_times": {"this_property": ["r²SCAN single point with independent-particle optics (9 atoms, 448 k-points, 112-point k-mesh for the optics, 102 bands, k·p interpolation between the k-points): 64 s on 4 vCPUs (AMD EPYC)."]}}